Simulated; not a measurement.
{"formula": "HfO2", "space_group": "Pnma", "property": "point defect", "of": {"defect": "N on O's site", "site": ["O", "4c", 0.4775, 0.25, 0.8404]}, "method": {"name": "r²SCAN supercell at one k-point, searched from several starting structures in PBEsol, relaxed in VASP, given its energies by single points in our DFT code, corrected for its size, and set against HSE06's band edges", "program": "VASP 6.6.1 for the supercells' structures, with our DFT code for their energies, our DFT code for the band edges and the permittivity, and pydefect 0.10.1 for the correction", "known_error": "Twenty-four acceptors' levels were 0.26 eV from measured ones on average, and mostly too deep; formation energies were 0.5 eV off for Schottky and Frenkel pairs, nearly all in halides, and a like calculation of neutral oxygen vacancies was 0.8 eV off. All those tests but the oxygen vacancies' had VASP's energies for the supercells, and not our DFT code's. The cells weren't relaxed again in our DFT code, which would usually change the energies only slightly. A capture's relaxation and emission peak are more sensitive to that."}, "notes": ["The remaining notes are on the crystal's structure and ground state.", "The gap in r²SCAN is typically 20 to 30% too narrow, by our tests."], "values": {"host_band_gap_eV": 4.98, "stable_charges": [3, 2, 1, 0, -1], "further_charges_may_be_stable": true, "transition_levels": [{"charges": "+3/+2", "above_valence_band_eV": null, "below_conduction_band_eV": null}, {"charges": "+2/+1", "above_valence_band_eV": 1.4, "below_conduction_band_eV": 3.58}, {"charges": "+1/0", "above_valence_band_eV": 1.47, "below_conduction_band_eV": 3.51}, {"charges": "0/-1", "above_valence_band_eV": 1.83, "below_conduction_band_eV": 3.15}], "formation_energy_with_fermi_level_at_valence_band_top_eV": {"+3": null, "+2": null, "+1": null, "0": 2.48, "-1": 4.32}, "formation_energy_with_fermi_level_in_mid_gap_eV": 1.83, "growth_for_these_energies": {"favours_the_defect": "most", "chemical_potentials_from_elements_at_0_K_eV": {"N": -1.03, "O": -3.78}, "in_equilibrium_with": ["N₂ gas at 1000 K and 1 bar", "solid Hf₃O₃N₂ from our own calculations"]}, "unpaired_electrons": {"+3": null, "+2": null, "+1": null, "0": 1, "-1": 0}, "capture_of_a_carrier": {"charge_before": 0, "captures": "electron", "zero_phonon_line_eV": 3.15, "relaxation_energy_eV": 1.26, "mean_phonon_energy_meV": 52, "huang_rhys_factor": null, "classical_barrier_to_nonradiative_capture_eV": null, "emission_peak_if_radiative_eV": 1.88, "emission_width_at_300_K_eV": 0.69}}, "structure": {"cell": {"a": 5.541, "b": 3.317, "c": 6.468}, "sites": [["Hf", "4c", 0.2479, 0.25, 0.109], ["O", "4c", 0.3602, 0.25, 0.4244], ["O", "4c", 0.4775, 0.25, 0.8404]], "relaxed_in": "r²SCAN", "starting_structure": "a calculated one from the Materials Project"}, "ground_state": {"method": "r²SCAN", "program": "our DFT code", "energy_above_hull_meV_per_atom": 116, "magnetic_order": "none"}, "notes_on_the_results": {"notes": ["Charges from +3 to −1 were calculated, in a supercell of 96 atoms whose images lie 10.8 Å apart. There, at one mean-value k-point, away from Γ, VASP relaxed 18 defect structures with PBEsol, and then, with r²SCAN, the best at each charge that the defect held. A relaxation stops, often at its first step in the second functional, once it is predicted to gain under 4 meV more in the first or 8 meV in the second, and that gain is counted. One that runs out of steps may have up to 50 meV left. The size correction (after Kumagai and Oba) uses a static permittivity of 25 to 27 by axis. Of two sites it is on the one that is lowest at a charge of −1, by 0.22 eV in PBEsol. Its other charges were started only there, and on another site its levels may differ.", "Aligned by the mean electrostatic potential, HSE06's valence-band top lies 0.70 eV below r²SCAN's, and its conduction-band bottom 0.35 eV above r²SCAN's, whose gap is 3.93 eV with the supercell's settings. These values leave out spin–orbit coupling, which narrows the ground state's gap by 0.05 eV. Unless it is said below, a deep level stays put while those edges move, so its depth changes by that edge's shift.", "The formation energies and levels are from single points in our DFT code with r²SCAN, at the same k-point, on the structures that VASP relaxed: the perfect cell's and the defect's at charges of +3, +2, +1, 0 and −1. The elements' energies are our DFT code's too, as the chemical potentials are. The structures, the spins, the orbitals that decide which states count and the relaxation that follows a capture are VASP's. So are r²SCAN's own gap and band edges above.", "At a charge of −1, it has 5 Hf at 2.12 to 2.44 Å and 5 O at 2.57 to 2.69 Å, where O had 5 Hf at 2.15 to 2.56 Å and 5 O at 2.55 to 2.61 Å. At a charge of 0, with one unpaired electron and 60% of the atoms' spin on one N, it has 5 Hf at 2.29 to 2.46 Å and 8 O at 2.46 to 2.73 Å, where O had 5 Hf at 2.15 to 2.56 Å and 8 O at 2.55 to 2.77 Å. At a charge of +1, it has 5 O at 1.53 to 2.79 Å and 4 Hf at 2.35 to 2.46 Å, where O had 5 Hf at 2.15 to 2.56 Å and 5 O at 2.55 to 2.61 Å (of which 1 Hf is now 2.40 Å away), and one O atom has moved 0.8 Å towards the defect's site. At a charge of +2, with one unpaired electron and 59% of the atoms' spin on one N, it has 4 O at 1.41 to 2.64 Å and 4 Hf at 2.42 to 2.50 Å, where O had 5 Hf at 2.15 to 2.56 Å and 5 O at 2.55 to 2.61 Å (of which 1 Hf is now 2.67 Å away and 1 O is now 2.87 Å away), and lies 0.4 Å off the site, and one O atom has moved 0.8 Å towards the defect's site. At a charge of +3, it has 4 O at 1.45 to 2.69 Å and 2 Hf at 2.49 Å, where O had 5 Hf at 2.15 to 2.56 Å and 5 O at 2.55 to 2.61 Å (of which 3 Hf are now 2.49 to 2.86 Å away and 1 O is now 2.99 Å away), and lies 0.5 Å off the site, and 2 O atoms have moved 0.7 to 0.8 Å towards the defect's site.", "At a charge of 0 the defect can capture an electron from the conduction-band bottom, which frees 3.15 eV. The atoms then move, by 3.8 amu^½ Å in mass-weighted distance, and give 1.26 eV to phonons, so the emission peaks at 1.88 eV. Of that relaxation, 0.31 eV is the correction for the cell's size, mostly for the ions' polarisation beyond it. The motion and its forces are only those within the cell. By the forces that set off that motion, the phonons' mean energy is 52 meV. That makes the band 0.60 eV wide at half its height in the cold, and 0.69 eV at 300 K. The classical barrier to capture and the Huang–Rhys factor are too sensitive to the small forces that were left on the initial structure to be given. Any error in HSE06's gap passes into these energies. Stiff modes rule the phonons' mean energy, so a Huang–Rhys factor made from it would be a lower bound. In our tests in GaN, this method's emission peaks were 0.15 to 0.9 eV too low.", "N₂ and O₂ are taken as no richer than at 1000 K and 1 bar, and all else is at 0 K. With the Fermi level near enough to the valence-band top, or less than 0.66 eV below the conduction-band bottom, its energy is below zero, so it would form until it had pushed the Fermi level back.", "The charges +2 and +1 came out stable by no more than this method's error, so they may not all be stable. No charge more positive than +3 was calculated, though it may reach one, so a level may be missing, and the formation energy too high. Only the nearest neighbours are listed, so longer bonds may be left out. HSE06 often makes so wide a gap too narrow, by a few tenths of an eV or, in the widest, by over 2 eV, so levels may lie further from one edge or both than is given, and one just inside the true gap may be missed. The edges' error also passes into the formation energies of charged states, and of those with a shallow or localised carrier.", "With two or more holes, this defect may have a lower structure than the search found, since the atoms around it can then bond or move in more ways than were tried. So the values that this is likeliest to change aren't given, and the others are for the structures that were found.", "The remaining notes are on the crystal's structure and ground state.", "The crystal lies 116 meV per atom above another structure of this formula, a measured one (COD 1528988) in space group P2_1/c."]}, "run_times": {"this_property": ["Our DFT code, r²SCAN single point (12 atoms, 72 k-points): 4 s on 4 vCPUs (Intel Xeon 6975P-C).", "Our DFT code, HSE06 single point (12 atoms, 54 k-points): 21 s on 16 vCPUs (AMD EPYC).", "Our DFT code, r²SCAN single point with band energies (12 atoms, 250 k-points, bands at 4 k-points): 8 s on 4 vCPUs (AMD EPYC 9R45).", "Our DFT code, r²SCAN DFPT Γ-point phonons, permittivity and Born charges with their ground state (12 atoms, 72 k-points, further k-points of its own for the field's response): 21 s on 16 vCPUs (AMD EPYC).", "pydefect, finite-size charge corrections, 21 runs: 1 to 3 s each on 4 vCPUs, summing to 44 s.", "Our DFT code, r²SCAN single point, 6 runs (96 atoms, 1 k-point): from 34 s (charged cell) to 2.6 min (spin-polarised) on 4 vCPUs (Intel Xeon), summing to 9.4 min.", "Its runs, timed or not, include those on the perfect crystal, and any on an element, but not those behind its hull of competing phases."]}}